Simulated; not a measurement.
{"formula": "InAl2Sb3", "space_group": "Cc", "property": "point defect", "of": {"defect": "Pm on In's site"}, "method": {"name": "r²SCAN+rVV10 supercell at one k-point, searched from several starting structures in PBEsol, corrected for its size, and set against HSE06's band edges, with the 4f electrons of Pm held in the core, as many as Pm³⁺ has", "program": "VASP 6.6.1, with our DFT code for the band edges and the permittivity, and pydefect 0.10.1 for the correction", "known_error": "This sort of defect wasn't checked systematically, but donors' levels deeper than 0.1 eV were 0.4 eV from measured ones on average, and anion vacancies' 0.6 eV; any level at which the 4f shell of Pm gains or loses an electron is missing, and so is any charge that needs one; formation energies were 0.5 eV off for Schottky and Frenkel pairs, nearly all in halides, and a like calculation of neutral oxygen vacancies was 0.8 eV off."}, "notes": ["Charges from +2 to −2 were calculated, in a supercell of 48 atoms whose images lie 11.7 Å apart. There, at one mean-value k-point, away from Γ, VASP relaxed 19 defect structures with PBEsol, and then, with r²SCAN+rVV10, the best at each charge that the defect held. A relaxation stops, often at its first step in the second functional, once it is predicted to gain under 4 meV more in the first or 8 meV in the second, and that gain is counted. One that runs out of steps may have up to 50 meV left. The size correction (after Kumagai and Oba) uses a static permittivity of 12.8 to 12.9 by axis.", "The 4f electrons of Pm are held in the core, so any band edge, level or trapping that they would bring is left out.", "An electron that might trap itself beside it wasn't sought. Only the nearest neighbours are listed, so longer bonds may be left out.", "The remaining notes are on the crystal's structure and ground state.", "The gap in r²SCAN+rVV10 is typically 20 to 30% too narrow, by our tests.", "With spin–orbit coupling a gap in r²SCAN+rVV10 is usually too narrow, so it needn't be nearer the real one than the gap without."], "structure": {"cell": {"a": 7.675, "b": 13.308, "c": 7.675, "beta": 109.31}, "sites": [["In", "4a", 0, 0.0856, 0], ["Al", "4a", 0.0003, 0.253, 0.5006], ["Al", "4a", 0.0006, 0.4171, 1.0001], ["Sb", "4a", 0.1111, 0.4177, 0.3686], ["Sb", "4a", 0.1311, 0.2583, 0.8701], ["Sb", "4a", 0.1344, 0.0909, 0.3869]], "relaxed_in": "r²SCAN+rVV10", "starting_structure": "a calculated one from the Alexandria database"}, "values": {"host_band_gap_eV": 1.62, "stable_charges": [0], "transition_levels": [], "formation_energy_with_fermi_level_at_valence_band_top_eV": {"0": 2.33, "-1": 3.99, "-2": 5.75}, "formation_energy_with_fermi_level_in_mid_gap_eV": 2.33, "growth_for_these_energies": {"favours_the_defect": "most", "chemical_potentials_from_elements_at_0_K_eV": {"Pm": -2.48, "In": 0.0}, "in_equilibrium_with": ["solid AlSb from the Materials Project", "solid InAlSb₂ from Alexandria", "solid PmSb (structure by analogy)"]}}, "ground_state": {"method": "r²SCAN+rVV10", "program": "our DFT code", "energy_above_hull_meV_per_atom": 1, "magnetic_order": "none"}, "notes_on_the_results": {"notes": ["Aligned by the mean electrostatic potential, HSE06's valence-band top lies 0.18 eV below r²SCAN+rVV10's, and its conduction-band bottom 0.12 eV above r²SCAN+rVV10's, whose gap is 1.32 eV with the supercell's settings. These values leave out spin–orbit coupling, which narrows the ground state's gap by 0.21 eV. Unless it is said below, a deep level stays put while those edges move, so its depth changes by that edge's shift.", "The defect is neutral at every Fermi level, with no level in the gap. No negative state was found to be stable in the gap (though the crossing (0/−1) lies only 0.04 eV inside the conduction band).", "At a charge of 0, it has 4 Sb at 2.98 to 3.63 Å and 3 Al at 3.37 to 3.44 Å, where In had 4 Sb at 2.81 Å (of which 1 Sb is now 3.73 Å away), and lies 1.6 Å off the site.", "At a charge of −2 it or the atoms near it can rearrange, but the best such structure that was found misses being stable by 0.18 eV where it comes nearest: it has 4 Sb at 3.00 to 3.23 Å and 2 Al at 3.47 to 3.52 Å, where In had 4 Sb at 2.81 Å, and lies 1.3 Å off the site, and one In atom has moved 1.2 Å off its site.", "These energies put the crystal 1 meV per atom above its competing phases of other formulas, which is within the functional's error, so it is taken as level with them, which narrows the chemical potentials' range or fixes them."]}, "run_times": {"this_property": ["Our DFT code, r²SCAN single point, 2 runs (12 atoms): 11 s (3×3×3 k-mesh) and 29 s (5×5×5 k-mesh) on 4 vCPUs (AMD EPYC).", "Our DFT code, r²SCAN single point with band energies (12 atoms, 3×3×3 k-mesh, bands at 72 k-points): 20 s on 16 vCPUs (AMD EPYC).", "Our DFT code, r²SCAN single point with band energies, 3 runs (12 atoms): from 13 s (3×3×3 k-mesh, bands at 8 k-points) to 20 s (4×4×4 k-mesh, bands at 4 k-points) on 4 vCPUs (AMD EPYC), summing to 53 s.", "Our DFT code, HSE06 single point with band energies (12 atoms, 36 k-points, bands at 2 k-points): 2.5 min on 16 vCPUs (AMD EPYC).", "Our DFT code, r²SCAN DFPT Γ-point phonons, permittivity and Born charges with their ground state (12 atoms, 4×4×4 k-mesh, 6×6×6 k-mesh for the density and further k-points of its own for the field's response): 7.3 min on 16 vCPUs (AMD EPYC).", "pydefect, finite-size charge corrections, 18 runs: 2 to 3 s each on 4 vCPUs (AMD EPYC), summing to 37 s.", "Its runs, timed or not, include those on the perfect crystal, and any on an element, but not those behind its hull of competing phases."]}}